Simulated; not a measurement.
{"property": "hyperfine couplings of a paramagnetic defect, as ESR and ENDOR would see them", "host": "zircon, ZrSiO₄", "formula": "ZrSiO4", "defect": "P on a site of Si next to a vacancy of Si", "symbol": "P_Si–v_Si", "charge": 0, "spin_S": "1/2", "method": "Every coupling is calculated by DFT, and not measured, in the plane-wave PAW program VASP 6.6.1 (a patched build), with the tensors as in Szász, Hornos, Marsman and Gali (Phys. Rev. B 88, 075202). Each is under its method's name: the screened hybrid HSE06; DD-PBE0, an unscreened hybrid with a share of 1/ε∞ = 0.257 of exact exchange (with ε∞ from r²SCAN in our DFT code); the meta-GGA r²SCAN; or the GGA PBEsol. With less exact exchange a trapped carrier tends to spread further. The cell has 180 sites, on r²SCAN's lattice from our DFT code, with the Γ point alone, a cutoff of 400 eV and the PAW files O, P_GW, Si_GW and Zr_sv_GW. The starting structure and the spin came from an earlier search over sites, shapes and spins, in r²SCAN and HSE06 in our DFT code. HSE06 relaxed it at that spin, aiming at forces under 0.05 eV/Å. Each method was then made self-consistent at that one structure and spin, from HSE06's orbitals. The contact term includes VASP's perturbative term for the core's polarisation at O, which VASP finds with a GGA's potential in every method. It leaves out the frozen core's polarisation at P, Si and Zr. The calculation is scalar-relativistic, with no spin–orbit coupling, and so has no g shift and no orbital term. It has no vibrations either. Nuclear spins, moments and abundances are from EasySpin's table, after Stone (IAEA INDC(NDS)-0658 and 0650).", "lab_check": "For nuclei other than transition-metal guests' own, the method passed its check against 73 measured couplings of 45 centres: HSE06's median error in a coupling's size was 7%, with 65 within 30%. DD-PBE0's was 7%, r²SCAN's 10% and PBEsol's 19%. HSE06's median error in 16 measured quadrupole couplings' sizes was 8%, and 58 of 71 centres had the point group of their source's model. Signs weren't checked, and many of the measured values were read from abstracts or from others' tables. Another 8 measured centres have no finished calculation.", "known_error": "In tests in HSE06 on a few centres, the largest coupling of the atom with the most spin changed by up to 7% in a cell twice as large (5 centres, in SiC, AlN, Si₃N₄ and HfO₂), by up to 3% with a higher cutoff and finer grids (9 centres), and by under 1% when relaxed further (10). In the first two of those tests, weaker couplings changed by up to 11% and 6%. All of those were at the Γ point. For five more centres in smaller cells of InGaZnO₄, In₂O₃ and ZnO, three of them at a mean-value point, the higher cutoff and finer grids changed none by over 4%. In narrower gaps the spin reaches further, and the errors are larger: for Se⁺ in Si, in PBEsol, 512 sites on a mesh changed the nearest Si's coupling by about 20%, and a weaker one by over a factor of two. Each PAW file was tested on a few small radicals or free ions, against all-electron X2C in PySCF in the same functional, with the coupling's operator by our own code. Each isotope below has VASP's error in a for the worst test with s-like spin, and for the worst with pure p or d spin, whose a comes from polarisation alone, where there was such a test. Those errors are percentages of the all-electron HSE06 value, and a positive one lies on the side away from zero. With p or d spin, much of r²SCAN's and PBEsol's difference from HSE06 in a is this error in the core's treatment, so b and the atoms' spins compare the functionals more fairly. The field gradients weren't tested in that way. Quadrupole couplings of B, Zn, Ga, Ge and In may be somewhat off. Searching 61 defects again, with three times the random moves, found a lower state at 7 of their 183 stable charges (4%).", "definitions": "Couplings are for H = S·A·I, with the state's whole spin S, and include the sign of the isotope's magnetic moment. The isotropic part a is the contact term. The axial part b is half of the dipolar principal value of largest size, so an axial tensor has a + 2b along its axis and a − b across it. At g = 2, 28.0 MHz splits a line by 1 mT. Vzz is the electric field gradient's principal value of largest size, and η is |Vxx − Vyy|/|Vzz|. In the methods other than HSE06, b and Vzz are from the principal values whose axes lie nearest to HSE06's. An atom's spin is the net spin, in electrons, of all the space that is nearer to it than to any other atom, so a vacancy's is shared among its neighbours. The parts by angular momentum are those within its PAW sphere, which misses much of a diffuse orbital and can take in some of a neighbour's. Places are in Å from the defect's middle. They and the axes are in the Cartesian frame of the primitive cell below. A small v is a vacancy.", "notes": ["A small a of Zr is rough, and wasn't used in finding the point group. The couplings were calculated with VASP's fine grid doubled. "], "structure_in_HSE06": {"in_words": "One P lies on a 4-fold site of Si, with 4 O at 1.53 to 1.55 Å. A 4-fold site of Si is empty, 3.62 Å from the P. Of the host's other atoms, these have drawn together: O–O from 2.44 to 1.30 Å. Of the host's other atoms, these have drawn apart: O–Zr from 2.14 to 2.85 Å.", "atoms_as_element_x_y_z_spin": ["P 0.00 1.65 -0.75 0.00", "O -0.65 -1.66 -0.30 0.50", "O 0.65 -1.66 -0.31 0.50", "O -1.20 1.65 0.21 0.00", "O 1.19 1.65 0.21 0.00", "O 0.00 2.84 -1.75 0.00", "O 0.00 0.48 -1.78 0.00", "O 0.01 -2.96 1.96 0.00", "O -0.01 -0.31 1.96 0.00", "Zr 0.00 -1.66 3.49 0.00"]}, "spin_on_all_atoms_by_element": {"HSE06": {"O": 1.02, "P": 0.0, "Si": 0.0, "Zr": -0.02}, "DD-PBE0": {"O": 1.02, "P": 0.0, "Si": 0.0, "Zr": -0.02}, "r²SCAN": {"O": 1.02, "P": 0.0, "Si": 0.0, "Zr": -0.02}, "PBEsol": {"O": 1.02, "P": 0.0, "Si": 0.0, "Zr": -0.02}}, "isotopes": {"³¹P": {"I": "1/2", "γ/2π_MHz/T": 17.251, "natural_abundance_percent": 100.0, "tests_on_radicals": {"with s-like spin": {"all_electron_a_in_HSE06_MHz": 1159, "VASP's_error_percent": {"HSE06": 2, "r²SCAN": -4, "PBEsol": 3}}, "with pure p spin": {"all_electron_a_in_HSE06_MHz": 131, "VASP's_error_percent": {"HSE06": 14, "r²SCAN": -21, "PBEsol": 31}}, "VASP's_error_in_b_in_HSE06_percent": -1}}, "¹⁷O": {"I": "5/2", "γ/2π_MHz/T": -5.774, "Q_barn": -0.0256, "natural_abundance_percent": 0.038, "tests_on_radicals": {"with s-like spin": {"all_electron_a_in_HSE06_MHz": -275, "VASP's_error_percent": {"HSE06": 3, "r²SCAN": 15, "PBEsol": 6}}, "with pure p spin": {"all_electron_a_in_HSE06_MHz": -58.8, "VASP's_error_percent": {"HSE06": 5, "r²SCAN": 69, "PBEsol": 19}}, "VASP's_error_in_b_in_HSE06_percent": 2}}, "⁹¹Zr": {"I": "5/2", "γ/2π_MHz/T": -3.975, "Q_barn": -0.176, "natural_abundance_percent": 11.22, "tests_on_radicals": {"with pure d spin": {"all_electron_a_in_HSE06_MHz": 241, "VASP's_error_percent": {"HSE06": 16, "r²SCAN": 58}}, "with s-like spin": {"all_electron_a_in_HSE06_MHz": -255, "VASP's_error_percent": {"HSE06": -12, "r²SCAN": -9, "PBEsol": -10}}, "VASP's_error_in_b_in_HSE06_percent": 0}}, "²⁹Si": {"I": "1/2", "γ/2π_MHz/T": -8.465, "natural_abundance_percent": 4.6832, "tests_on_radicals": {"with s-like spin": {"all_electron_a_in_HSE06_MHz": -416, "VASP's_error_percent": {"HSE06": 1, "r²SCAN": -5, "PBEsol": 2}}, "with pure p spin": {"all_electron_a_in_HSE06_MHz": -145, "VASP's_error_percent": {"HSE06": 3, "r²SCAN": -15, "PBEsol": 8}}, "VASP's_error_in_b_in_HSE06_percent": -1}}}, "about_the_shells": "No symmetry was imposed on the runs. The approximate point group has those of the crystal's operations that keep the nearby atoms within 0.07 Å (0.2 Å in a flexible network, if its bonds match), and the main spins and their couplings within 15%, in HSE06 or on a mesh if one was run. Spins and tensors are averaged over it, since the supercell and its k-point often have less symmetry than the defect. Where they split like nuclei by more than that, the group found is too low. A shell is the nuclei of one element that lie about as far from the defect's middle and whose principal values match within about 5% of the largest, by symmetry or by chance. Its values are their mean, and its place, neighbours and axis are those of one of them. Only the defect's own atoms, those with the most spin and the most strongly coupled are given, and none that lies nearly as close to the defect's image in the next cell. The values are for one frozen structure, whose spin can be gathered on fewer atoms than ESR finds. A real centre that hops or tunnels between like distortions shows their average, and one on another of the host's sites may differ.", "approximate_point_group": "Cs", "shells": [{"nucleus": "³¹P", "count": 1, "role": "the defect's own", "place_Å": "0.00 1.65 -0.75", "from_the_nearest_atom_with_the_most_spin_Å": 3.4, "neighbours": "4 O at 1.53 to 1.55 Å", "spin_on_each_atom": {"HSE06": 0.0, "DD-PBE0": 0.0, "r²SCAN": 0.0, "PBEsol": 0.0}, "isotropic_a_MHz": {"HSE06": -0.08, "DD-PBE0": -0.07, "r²SCAN": -0.29, "PBEsol": -0.35}, "axial_b_MHz": {"HSE06": 0.75, "DD-PBE0": 0.75, "r²SCAN": 0.74, "PBEsol": 0.7}, "principal_values_in_HSE06_MHz": [1.43, -0.99, -0.67], "axis_of_b_in_HSE06": "0.00 0.99 -0.13"}, {"nucleus": "¹⁷O", "count": 2, "role": "the one with the most spin in HSE06", "place_Å": "0.65 -1.66 -0.31", "neighbours": "1 O at 1.30 Å and 2 Zr at 2.15 to 2.85 Å", "spin_on_each_atom": {"HSE06": 0.5, "DD-PBE0": 0.5, "r²SCAN": 0.495, "PBEsol": 0.483}, "spin_in_its_sphere_in_HSE06": {"s": 0.008, "p": 0.412}, "isotropic_a_MHz": {"HSE06": -42.8, "DD-PBE0": -43.1, "r²SCAN": -64.8, "PBEsol": -17.2}, "core's_part_of_a_in_HSE06_MHz": 72.9, "axial_b_MHz": {"HSE06": -86.9, "DD-PBE0": -87.1, "r²SCAN": -85.8, "PBEsol": -80.9}, "principal_values_in_HSE06_MHz": [-217, 47.8, 40.5], "axis_of_b_in_HSE06": "0.00 1.00 -0.01", "quadrupole_coupling_eQVzz/h_MHz": {"HSE06": -13.6, "DD-PBE0": -13.6, "r²SCAN": -13.7, "PBEsol": -13.1}, "η_in_HSE06": 0.89}, {"nucleus": "⁹¹Zr", "count": 1, "place_Å": "0.00 -1.70 -2.35", "from_the_nearest_atom_with_the_most_spin_Å": 2.15, "neighbours": "8 O at 2.11 to 2.26 Å", "spin_on_each_atom": {"HSE06": -0.018, "DD-PBE0": -0.018, "r²SCAN": -0.021, "PBEsol": -0.017}, "spin_in_its_sphere_in_HSE06": {"s": -0.002, "p": -0.001, "d": -0.015}, "isotropic_a_MHz": {"HSE06": 4.99, "DD-PBE0": 5.1, "r²SCAN": 4.62, "PBEsol": 4.89}, "axial_b_MHz": {"HSE06": -0.41, "DD-PBE0": -0.41, "r²SCAN": -0.51, "PBEsol": -0.55}, "principal_values_in_HSE06_MHz": [5.47, 5.33, 4.16], "axis_of_b_in_HSE06": "0.00 1.00 -0.01", "quadrupole_coupling_eQVzz/h_MHz": {"HSE06": -22.6, "DD-PBE0": -22.5, "r²SCAN": -22.3, "PBEsol": -24.0}, "η_in_HSE06": 0.24}, {"nucleus": "²⁹Si", "count": 2, "place_Å": "3.31 -1.64 -3.71", "from_the_nearest_atom_with_the_most_spin_Å": 4.32, "neighbours": "4 O at 1.62 to 1.64 Å", "spin_on_each_atom": {"HSE06": 0.0, "DD-PBE0": 0.0, "r²SCAN": 0.0, "PBEsol": 0.0}, "isotropic_a_MHz": {"HSE06": 0.58, "DD-PBE0": 0.58, "r²SCAN": 0.74, "PBEsol": 0.68}, "axial_b_MHz": {"HSE06": -0.13, "DD-PBE0": -0.13, "r²SCAN": -0.13, "PBEsol": -0.13}, "principal_values_in_HSE06_MHz": [0.73, 0.69, 0.32], "axis_of_b_in_HSE06": "-0.60 -0.02 0.80"}, {"nucleus": "²⁹Si", "count": 1, "place_Å": "0.01 -4.95 -0.75", "from_the_nearest_atom_with_the_most_spin_Å": 3.38, "neighbours": "4 O at 1.62 to 1.64 Å", "spin_on_each_atom": {"HSE06": 0.0, "DD-PBE0": 0.0, "r²SCAN": 0.0, "PBEsol": 0.0}, "isotropic_a_MHz": {"HSE06": 0.24, "DD-PBE0": 0.24, "r²SCAN": 0.35, "PBEsol": 0.42}, "axial_b_MHz": {"HSE06": -0.38, "DD-PBE0": -0.38, "r²SCAN": -0.37, "PBEsol": -0.35}, "principal_values_in_HSE06_MHz": [0.67, 0.56, -0.51], "axis_of_b_in_HSE06": "0.00 0.99 0.14"}, {"nucleus": "⁹¹Zr", "count": 1, "place_Å": "0.00 -4.99 -3.75", "from_the_nearest_atom_with_the_most_spin_Å": 4.83, "neighbours": "8 O at 2.11 to 2.27 Å", "spin_on_each_atom": {"HSE06": -0.001, "DD-PBE0": -0.001, "r²SCAN": -0.001, "PBEsol": -0.001}, "isotropic_a_MHz": {"HSE06": 0.47, "DD-PBE0": 0.43, "r²SCAN": 0.37, "PBEsol": 0.37}, "axial_b_MHz": {"HSE06": 0.02, "DD-PBE0": 0.02, "r²SCAN": 0.02, "PBEsol": 0.02}, "principal_values_in_HSE06_MHz": [0.52, 0.45, 0.45], "quadrupole_coupling_eQVzz/h_MHz": {"HSE06": -14.4, "DD-PBE0": -14.5, "r²SCAN": -15.1, "PBEsol": -14.9}, "η_in_HSE06": 0.22}], "agreement_between_methods": {"about": "Each is against HSE06. The overlap is 1 − Σ|s − s′|/Σ(|s| + |s′|) over all atoms, and is 1 where their spins are the same. The counts and the mean are over the shells above that have a principal value of 5 MHz or more in HSE06, and the mean is of the changes' sizes, in the principal value whose axis lies nearest to that of HSE06's largest. DD-PBE0 has nearly HSE06's share of exact exchange in this host, so their agreement is little test.", "DD-PBE0": {"overlap_of_the_atoms'_spins": 1.0, "shells_with_the_same_sign_of_a": "2 of 2", "same_strongest_shell": true, "mean_change_in_the_largest_principal_value_percent": 1}, "r²SCAN": {"overlap_of_the_atoms'_spins": 0.99, "shells_with_the_same_sign_of_a": "2 of 2", "same_strongest_shell": true, "mean_change_in_the_largest_principal_value_percent": 8}, "PBEsol": {"overlap_of_the_atoms'_spins": 0.97, "shells_with_the_same_sign_of_a": "2 of 2", "same_strongest_shell": true, "mean_change_in_the_largest_principal_value_percent": 9}}, "host_crystal": {"space_group": "I4_1/amd", "primitive_cell_Å": ["3.3114 3.3114 2.9940", "-3.3114 -3.3114 2.9940", "3.3114 -3.3114 -2.9940"], "supercell_matrix": [[-3, -2, -2], [2, 0, -1], [0, -1, 2]], "nearest_image_Å": 13.8}, "run_times": ["a rough start in PBEsol or PBEsol+U, an HSE06 relaxation, and the couplings in HSE06 and then in the three other methods, in VASP (179 atoms): 24,476 s on 16 vCPUs (AMD EPYC)."]}